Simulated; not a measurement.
{"formula": "LaCuOTe", "space_group": "P4/nmm", "property": "an insulator's quasiparticle gap, as photoemission measures it", "method": {"name": "G₀W₀, starting from the crystal as relaxed in r²SCAN", "program": "dft", "settings": {"start": "PBE"}, "as_run": ["G₀W₀ from PBE, by the DFT code, on the structure that r²SCAN relaxed in the DFT code, with the screening's full dependence on frequency and without spin–orbit coupling or phonons. G₀W₀'s gap includes the effect of the self-energy's off-diagonal terms."], "by_quantity": ["band gap, least direct gap: G₀W₀ from PBE"], "in_general": "One step of many-body perturbation theory corrects a starting functional's band edges for screened exchange and correlation. Excitons, phonons and spin–orbit coupling, which usually lower absorption edges, are left out. Started from r²SCAN it averaged 0.1 eV above 24 simple solids' measured gaps, and started from HSE06 0.3, scattering by 0.2. Those tests extrapolated the basis, where this calculation takes the DFT code's correction for it, and their errors needn't hold where compact d or f levels form a band edge. None of these tests had the self-energy's off-diagonal terms. The DFT code calculates the quasiparticle levels. Our own scripts extrapolate them in k-points, apply the DFT code's correction for the incomplete basis and the effect of its off-diagonal terms, interpolate the corrections onto the crystal's denser bands, and for heavy atoms may estimate spin–orbit coupling from its effect in r²SCAN.", "caveats": ["One step of GW depends on its start. From PBE it usually leaves gaps too narrow, most with shallow filled d levels, or where it more than doubles PBE's gap."]}, "caution": "Some of these results are doubtful; see the notes after them.", "values": {"band_gap_by_G₀W₀_from_PBE_in_eV": 2.33, "least_direct_gap_by_G₀W₀_from_PBE_in_eV": 2.33, "excess_of_the_least_direct_gap_over_the_band_gap_by_G₀W₀_from_PBE_in_eV": 0}, "structure": {"origin_choice": 2, "cell": {"a": 4.178, "c": 9.376}, "sites": [["La", "2c", 0.25, 0.25, 0.3737], ["Cu", "2a", 0.75, 0.25, 0], ["O", "2b", 0.75, 0.25, 0.5], ["Te", "2c", 0.25, 0.25, 0.8266]], "relaxed_in": "r²SCAN", "starting_structure": "a calculated one from the Materials Project"}, "notes_on_the_results": {"notes": ["G₀W₀ from PBE, by the DFT code, on the structure that r²SCAN relaxed in the DFT code, with the screening's full dependence on frequency and without spin–orbit coupling or phonons. G₀W₀'s gap includes the effect of the self-energy's off-diagonal terms.", "Band gap by G₀W₀: 2.33 eV, direct, at Γ.", "In PBE, G₀W₀'s two edge states lie 1.16 eV apart. With bare exact exchange in place of PBE's exchange and correlation they would lie 10.2 eV apart, so screening and the bands' mixing together take back 7.9 eV. The quasiparticles' weights Z are 0.75 at the top and 0.76 at the bottom.", "Convergence: 432 k-points, with the screening and the empty bands cut off at 100 eV, give an unconverged 2.58 eV between the two states that form the edges once the basis is corrected, but before the bands mix. Extrapolating the mesh, from 196 and 432 points, changes that by 0.00 eV. The DFT code's own correction for the incomplete basis, taken from two further runs on that finer mesh, one without it and one with it and with the program's own choice of bands and screening cutoff, changes it by +0.08 eV. The self-energy's off-diagonal terms, which let the bands mix, are from one more run on that mesh, with more bands, and change the gap by −0.33 eV. The numerical error is about ±0.25 eV, mostly from the basis. That error's share from the basis isn't measured for this crystal, but is taken as 40% of the correction, and at least 0.25 eV. That of the mixing is taken as 1% of the gap.", "PBE can mix the empty f levels of La with the d levels, which the off-diagonal terms can undo. The weights Z, the gaps between the same states and any remark on the bands' order are for the states before they mix. The compact d and f levels of Cu and La converge very slowly with the basis in GW, so where they form a band edge, the gap rests on the DFT code's correction for that basis, and may be off by a few tenths of an eV. Spin–orbit coupling narrows r²SCAN's gap by 0.17 eV.", "The self-energy's off-diagonal terms, which G₀W₀ usually leaves out, are included here. They change its band gap by −0.33 eV, and that figure may be off by an amount that isn't measured for this crystal."], "on_the_method": {"caveats": ["PBE can mix the empty f levels of La with the d levels, which the off-diagonal terms can undo. The weights Z, the gaps between the same states and any remark on the bands' order are for the states before they mix. The compact d and f levels of Cu and La converge very slowly with the basis in GW, so where they form a band edge, the gap rests on the DFT code's correction for that basis, and may be off by a few tenths of an eV.", "The self-energy's off-diagonal terms, which G₀W₀ usually leaves out, are included here. They change its band gap by −0.33 eV, and that figure may be off by an amount that isn't measured for this crystal.", "The numerical error is about ±0.25 eV, mostly from the basis. That error's share from the basis isn't measured for this crystal, but is taken as 40% of the correction, and at least 0.25 eV. That of the mixing is taken as 1% of the gap."], "uncertainty_of_the_calculation": {"band gap": "0.25 eV"}}}, "run_times": {"this_calculation": ["G₀W₀@PBE quasiparticle energies with their ground state (8 atoms, 50 k-points, 424 bands, 100 eV screening cutoff): 6.4 min on 4 vCPUs (AMD EPYC).", "G₀W₀@PBE quasiparticle energies with their ground state (8 atoms, 75 k-points, 424 bands, 100 eV screening cutoff): 4.3 min on 16 vCPUs (AMD EPYC).", "G₀W₀@PBE quasiparticle energies with their ground state, 2 runs (8 atoms, 424 bands, 100 eV screening cutoff): 40 min (196 k-points) and 1.7 h (432 k-points) on 60 vCPUs (AMD EPYC).", "r²SCAN single point with band energies, 3 runs (8 atoms, 64 k-points): from 5 s (bands at 16 k-points) to 6 s (bands at 52 k-points) on 4 vCPUs (AMD EPYC), summing to 16 s.", "G₀W₀@PBE quasiparticle energies without the basis correction, with their ground state (8 atoms, 432 k-points, 424 bands, 100 eV screening cutoff): 10 min on 16 vCPUs (Intel Xeon).", "G₀W₀@PBE quasiparticle energies with the basis correction, with their ground state (8 atoms, 432 k-points, 304 bands, 100 eV screening cutoff): 6.5 min on 16 vCPUs (Intel Xeon).", "G₀W₀@PBE quasiparticle energies with the basis correction and off-diagonal terms, with their ground state (8 atoms, 432 k-points, 363 bands, 100 eV screening cutoff): 27 min on 16 vCPUs (Intel Xeon).", "r²SCAN+SOC single point with band energies (8 atoms, 64 k-points, with a search for the band edges over many further k-points): 13 s on 16 vCPUs (Intel Xeon).", "Together these used 156 vCPU-hours."]}}